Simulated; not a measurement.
{"formula": "ZrFeCoP2", "space_group": "I-4m2", "property": "magnetic ground state among collinear orders", "method": {"name": "r²SCAN", "program": "dft", "known_error": "On metals of V to Ni other than oxides and halides in our tests, it told rightly whether a magnet has a net moment or is an antiferromagnet in 82 of 96, made strong magnets' net moments 14% too large on average, and gave moments to 13 of 22 that have no magnetic order. Its competing phases and elements may have used any of our builds. Put on one zero, their energies agreed within 0.13 meV per atom in nine of ten, but about one magnetic run in fifty ended in another state."}, "notes": ["The moments are spins alone, and a site's is that within a sphere whose radius is about 0.4 of its atom's shortest bond.", "r²SCAN puts the magnetic metals Cr, Fe and Co too low in energy beside many of their compounds, so one that has been made can seem unstable, most of all where that element is among its competing phases.", "Plain r²SCAN's moments in the antiferromagnetic metals that we tested were about right where the measured ones are large, but 1 to 2 μB too high where those are about 2 μB or less. Plain r²SCAN also gives moments, small or large, to many metals that have no magnetic order."], "caution": "Some of these results are doubtful; see the notes after them.", "values": {"magnetic_order": "antiferromagnetic", "kind_of_order_is_decided_in_this_method": true, "net_moment_μB_per_formula_unit": 0.0, "site_moments_μB": {"Fe": [1.26, -1.26], "Co": [0.5, -0.5]}, "list_of_orders": [{"order": "the ground state's order (spins opposed in none of the Fe–Fe pairs at 3.73 Å and all of the Co–Fe pairs at 4.59 Å)", "energy_meV_per_magnetic_atom": -28}, {"order": "spins opposed in all of the Fe–Fe pairs at 3.73 Å (no moment on Co)", "energy_meV_per_magnetic_atom": -18.2}, {"order": "parallel spins", "energy_meV_per_magnetic_atom": 0}]}, "structure": {"cell": {"a": 3.751, "c": 9.097}, "sites": [["Zr", "2a", 0, 0, 0], ["Fe", "2c", 0, 0.5, 0.25], ["Co", "2d", 0, 0.5, 0.75], ["P", "4e", 0, 0, 0.374]], "relaxed_in": "r²SCAN", "starting_structure": "a calculated one from the Alexandria database"}, "ground_state": {"method": "r²SCAN", "program": "dft", "energy_above_hull_meV_per_atom": 63}, "notes_on_the_results": {"notes": ["By their coarse meshes of k-points, the list's energies can be several meV off.", "Spins are parallel out to 3.75 Å, and opposed in all of the Fe–Fe pairs at 5.27 Å and in none at 5.30 Å. The spins form alternating (001) layers, 4.5 Å apart.", "This is the lowest state found from 21 collinear starts. The list's distances and energies, per Fe, are from rougher runs with fewer k-points, on one structure close to the final one. With the two compared states relaxed and with the full k-points, this state lies 27 meV per Fe below parallel spins."]}}